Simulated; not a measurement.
{"formula": "NaSrIrCl6", "space_group": "P-31c", "property": "Mössbauer parameters", "of": {"nucleus": "193Ir"}, "method": {"name": "r²SCAN+rVV10", "program": "dft", "known_error": "These runs use's own PAW data, which differ from the ground state's."}, "notes": ["Spin–orbit coupling is left out, which can move the gradients at and beside Ir. In our tests it moved some heavy elements' by next to nothing, and Bi's in Bi₂Se₃ by over half.", "The remaining notes are on the crystal's structure and ground state.", "In our tests on compounds of Rh, Ir, Pd, Pt or Au with oxygen or a halogen, the gap in r²SCAN+rVV10 was typically 30 to 50% narrower than HSE06's, which may itself be too wide.", "With spin–orbit coupling a gap in r²SCAN+rVV10 is usually too narrow, so it needn't be nearer the real one than the gap without."], "values": {"sites": {"Ir": {"isomer_shift_mm_per_s": -2.1, "quadrupole_splitting_mm_per_s": -0.07, "Vzz_1e21_V_per_m2": -0.44, "asymmetry": 0, "Vzz_axis": "along c"}}}, "structure": {"cell": {"a": 6.791, "c": 11.389}, "sites": [["Na", "2b", 0, 0, 0], ["Sr", "2c", "1/3", "2/3", 0.25], ["Ir", "2d", "2/3", "1/3", 0.25], ["Cl", "12i", 0.0571, 0.382, 0.6269]], "relaxed_in": "r²SCAN+rVV10", "starting_structure": "a calculated one from the Alexandria database"}, "ground_state": {"method": "r²SCAN+rVV10", "program": "dft", "energy_above_hull_meV_per_atom": 72, "magnetic_order": "none"}, "notes_on_the_results": {"notes": ["The parameters are for atoms at rest. Velocities are for the γ ray of 73 keV. The splitting has the sign of eQVzz, for the ground level's tabulated quadrupole moment Q of +751 mb (Stone, IAEA, INDC(NDS)-0833, 2021).", "By Löwdin's projections in the DFT code, Ir's d orbitals hold 7.64 electrons, and dxy + dx²−y² − (dxz + dyz)/2 − dz² is +0.03, with z along the axis of Vzz. These counts move charge from anions to cations, so they compare only between sites with like neighbours, and to about 0.03 electron. A positive imbalance makes Vzz more positive, but uneven p orbitals, which aren't counted, often outweigh it.", "The isomer shift is against Ir metal, from the density at the nucleus by a straight line that is fitted to the measured shifts of 7 sites. So few sites make the known error itself unsure, and five of them are complex ions, which we calculated in salts of our own choice."]}, "run_times": {"this_property": ["r²SCAN+rVV10 single point with electric field gradients (18 atoms, 144 k-points): 29 s on 4 vCPUs (Intel Xeon).", "r²SCAN+rVV10 single point (18 atoms, 144 k-points): 14 s on 16 vCPUs (Intel Xeon).", "Together these used 5.7 vCPU-minutes."]}}